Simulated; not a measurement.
{"formula": "Ti3SiC2", "space_group": "P6_3/mmc", "property": "the elastic constants, and the bulk, shear and Young's moduli", "method": {"name": "small strains, starting from the crystal as relaxed in r²SCAN", "program": "VASP 6.6.1", "run_in": "r²SCAN", "as_run": ["VASP strained the relaxed crystal, in r²SCAN."], "in_general": "The cell is strained slightly along each independent direction, its atoms are relaxed, and the elastic constants are read from the stresses, in the ground state's own method and magnetic order. The moduli are Hill's means for a dense polycrystal at 0 K. They say how a perfect crystal gives at first, and nothing of when it yields or breaks. Our DFT code, VASP or ABINIT gives the forces and stresses, and our own scripts fit the constants to them. Outside our DFT code they also relax the atoms, and they correct VASP's stress for its cutoff."}, "notes": ["VASP strained the relaxed crystal, in r²SCAN."], "structure": {"cell": {"a": 3.068, "c": 17.676}, "sites": [["Ti", "2a", 0, 0, 0], ["Ti", "4f", "1/3", "2/3", 0.135], ["Si", "2b", 0, 0, 0.25], ["C", "4f", "1/3", "2/3", 0.5725]], "relaxed_in": "r²SCAN", "starting_structure": "a measured one from the Crystallography Open Database"}, "values": {"bulk_modulus_in_GPa": 193, "shear_modulus_in_GPa": 148, "Young's_modulus_in_GPa": 353}, "notes_on_the_results": {"notes": ["Elastic constants in GPa (atoms relaxed under strains of about 2%, x along a and y in the plane of a and b): C₁₁ = 382, C₁₂ = 90.7, C₁₃ = 104, C₃₃ = 372, C₄₄ = 157.", "A polycrystal, by Hill's mean: bulk modulus 193 GPa, shear modulus 148 GPa, Young's modulus 353 GPa, Poisson's ratio 0.19."]}, "run_times": {"this_calculation": ["The learned potential PET-OMat, finite-difference Hessian to precondition DFT's relaxation, 4 runs (12 atoms): 7 to 8 s each on 4 vCPUs (AMD EPYC), summing to 29 s.", "VASP, r²SCAN relaxation in a fixed cell for the elastic constants, 2 runs (12 atoms, 1,444 k-points, 3 steps): 8.4 to 13 min each on 16 vCPUs (AMD EPYC).", "VASP, r²SCAN relaxation in a fixed cell for the elastic constants, 2 runs (12 atoms, 1,444 k-points, 3 steps): 19 to 33 min each on 32 vCPUs.", "Together these used 34 vCPU-hours."]}}